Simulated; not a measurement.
{"formula": "Fe3(PO4)2(OH)2", "space_group": "P2_1/c", "property": "band gap", "method": {"name": "HSE06, without phonons or spin–orbit coupling", "program": "dft", "known_error": "In our tests on 44 magnetic insulators of 3d metals, HSE06 missed the measured gap, mostly an edge of absorption, by 0.7 eV on average, and was usually too wide."}, "notes": ["HSE06's band edges were sought on its k-mesh, at points where the ground state's bands lie at or near their edges, and where its own levels pointed to a narrower gap. So a place that symmetry doesn't fix is usually taken from those bands, and is only rough.", "Coordinates of k are in the reciprocal axes of the conventional cell.", "The remaining notes are on the crystal's structure and ground state.", "r²SCAN+U can choose the wrong magnetic order, or give one to a crystal that really has none."], "values": {"band_gap_eV": 1.83, "gap_type": "direct", "valence_top_at": "near k = (0.22, 0.33, 0.31)", "conduction_bottom_at": "near k = (0.22, 0.33, 0.31)", "least_direct_gap_eV": 1.83, "sizes_of_the_largest_moments_within_atomic_spheres_μB": {"Fe": 4.02}}, "structure": {"cell": {"a": 7.226, "b": 7.6, "c": 7.52, "beta": 119.88}, "sites": [["Fe", "2a", 0, 0, 0], ["Fe", "4e", 0.2675, 0.2312, 0.4907], ["H", "4e", 0.3943, 0.0633, 0.2966], ["P", "4e", 0.2467, 0.6091, 0.2417], ["O", "4e", 0.0518, 0.7258, 0.1053], ["O", "4e", 0.1804, 0.0185, 0.8606], ["O", "4e", 0.2641, 0.1348, 0.2377], ["O", "4e", 0.3179, 0.5008, 0.1145], ["O", "4e", 0.4301, 0.7264, 0.3885]], "relaxed_in": "r²SCAN+U (U = 2.5 eV on Fe)", "starting_structure": "a measured one from the Crystallography Open Database"}, "ground_state": {"method": "r²SCAN+U", "program": "dft", "energy_above_hull_meV_per_atom": 0, "band_gap_eV": 1.3, "magnetic_order": "antiferromagnetic"}, "notes_on_the_results": {"notes": ["The valence bands are as high at the zone-boundary point k = (0, 0.5, 0.5), to within 0.01 eV."]}, "run_times": {"this_property": ["HSE06 single point with band energies (34 atoms, 3×3×3 k-mesh, bands at 10 k-points, spin-polarised): 2.5 min on 16 vCPUs (AMD EPYC)."]}}